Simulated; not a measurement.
{"material": "amorphous SiO₂/largely crystalline HfO₂ with an oxide layer of 50% Ca and 50% Ta", "family": "dipole layers between amorphous silica and largely crystalline hafnia", "design": {"dopant": "Ta", "codopant": "Ca", "share": 50}, "added_cations_1e14_per_cm2": {"Ca": 3.63, "Ta": 3.63}, "method": "Learned potentials made this structure. NEP89 quenched the two films, and PET-MAD relaxed them, and then, with every mass set to 25 u, melted the middle of the stack at 5000 K, held it at 3200 K for 4.5 ps, cooled it to 1400 K in 9 ps and then to 100 K, and relaxed it. r²SCAN at 500 eV (PAW, Γ point, dipole correction) then relaxed it for up to 12 steps, towards 0.12 eV/Å. Atoms tagged 0 stayed where the potentials put them, and those tagged 2 moved as one body. The undoped stacks' and crystalline oxides' values were calculated beforehand in the DFT code, with the same PAW files. A threshold shift is the vacuum step of a blank, which is the same stack with a layer of HfO₂, less this stack's.", "check_against_measurements": "This method missed its check: for six elements, differences between mean shifts were 0.32 V off, where 0.25 was allowed and predicting no change gives 0.44. That supports a large change's direction, and not its size. The other quantities are unchecked. No measured shift was compared for Ca.", "limits": "There is no silicon channel, gate metal or fixed charge, and the layer was put at the interface by hand. The potentials have no explicit long-range electrostatics. PET-MAD's energies favour large dipoles more than r²SCAN's do, so it probably exaggerates differences between layers. The slab's free faces can set its gap. The melt's height is fixed by an assumed volume for each oxide, which the added thickness mostly repeats.", "note": "This is one small glass. Its step scatters from glass to glass by 0.6 to 1.2 V, depending on the layer, so only the mean of many is a prediction. A state's shares are as the DFT code divides it among the atoms, and another division would give other shares.", "zero_of_the_shifts": "The blank only adds HfO₂ to HfO₂, which should shift nothing, yet its vacuum step lies 0.26 ± 0.05 V from that of the stack with no layer, for an unknown cause. So the zero of these shifts is unsure by about that much, and those from the blank were mostly more negative than the measured ones.", "threshold_shift_of_all_cells_V": {"mean": -0.554, "standard_error": 0.076, "cells": 128, "mean_from_the_stack_with_no_layer": -0.289}, "r2SCAN": {"vacuum_step_hafnia_less_silica_eV": -0.769, "slab_gap_eV": 3.403, "highest_filled_state_shares": {"Si": 0.0, "O": 0.94, "Hf": 0.05, "Ca": 0.0, "Ta": 0.0}, "lowest_empty_state_shares": {"Si": 0.03, "O": 0.34, "Hf": 0.0, "Ca": 0.01, "Ta": 0.61}, "threshold_shift_V": -0.925, "largest_force_left_eV_per_angstrom": 0.104, "dopants": {"Ca": {"effective_coordination_number": 5.0, "oxygen_bond_angstrom": 2.336, "share_of_its_oxygens_on_Si": 0.61, "share_of_its_oxygens_on_Hf": 0.44}, "Ta": {"effective_coordination_number": 5.1, "oxygen_bond_angstrom": 1.956, "share_of_its_oxygens_on_Si": 0.48, "share_of_its_oxygens_on_Hf": 0.43}}, "Si_O_Si_bridges": 40, "oxygens_on_one_Si": 16, "O_O_bonds": 0}, "structure_from_the_learned_potentials": {"cell_angstrom": [10.5, 10.5, 29.0], "elements": "Si O O O O O Si O O O O O Si Si O Si O O O Si O O O Si O Si Si Si O O Si Si O Si Si Si O O O Si Si O Si O O Si O O O O O Si O Si O O O O Si O Si O Si O O O O O O O O O O O O O O O Hf Hf O O O O O Hf Hf Hf Hf O O O O O O O Hf O Hf Hf O Hf O Hf Hf O O O O O Hf O O O O O O Hf O O O Hf O O Hf Hf O Hf O O Hf O Hf Hf O Hf O O O O O O Hf Hf Ca O Ta O O O O Ca O O O Ca Ta Ta Ta O O O O O O Ca", "tags": "1101111100111111100001001000011101100010000010000010101010100010111001111112221212212121112122112122222122211121121221121211111222122122111222111111111111111111111111", "positions_angstrom": [[9.598, 1.46, 11.419], [3.432, 4.384, 12.178], [5.498, 1.942, 7.658], [5.108, 9.501, 15.892], [8.301, 2.415, 11.619], [3.74, 7.608, 9.879], [2.487, 6.751, 9.293], [6.623, 6.996, 14.374], [8.62, 5.064, 6.558], [3.021, 6.167, 7.864], [3.121, 0.833, 12.27], [6.609, 3.696, 13.116], [5.112, 8.277, 10.374], [6.952, 2.265, 12.503], [0.942, 4.946, 12.79], [7.981, 7.107, 13.539], [6.12, 7.161, 11.037], [2.45, 4.68, 5.655], [6.457, 4.384, 7.887], [3.416, 8.642, 6.119], [3.221, 0.674, 7.298], [7.945, 5.949, 9.292], [1.993, 8.897, 6.915], [6.089, 3.212, 6.835], [2.61, 9.018, 13.856], [8.752, 9.887, 7.18], [2.376, 6.126, 6.349], [6.188, 8.374, 7.67], [5.011, 3.895, 5.832], [3.947, 1.378, 9.765], [2.242, 5.423, 11.922], [4.376, 0.719, 11.194], [9.232, 0.253, 5.88], [7.746, 6.775, 10.694], [2.686, 7.402, 14.004], [0.744, 7.982, 7.441], [3.233, 3.182, 7.65], [9.786, 8.64, 7.352], [1.157, 7.645, 8.977], [7.53, 5.58, 7.674], [8.826, 3.444, 6.459], [0.48, 1.343, 7.498], [0.002, 1.269, 5.938], [3.533, 9.895, 5.088], [2.0, 5.623, 10.323], [3.462, 3.5, 6.051], [7.404, 2.807, 5.988], [4.726, 8.61, 7.052], [8.807, 0.345, 8.499], [3.287, 2.171, 5.144], [8.817, 8.017, 10.628], [3.953, 1.818, 8.199], [0.326, 1.409, 12.462], [2.821, 0.724, 5.691], [2.762, 6.884, 12.455], [9.991, 2.781, 5.531], [5.66, 1.498, 11.826], [9.069, 2.975, 8.001], [9.211, 9.055, 11.84], [6.768, 6.92, 7.252], [9.789, 1.638, 8.558], [0.836, 6.633, 6.511], [4.622, 9.753, 17.428], [7.237, 9.408, 7.006], [4.741, 9.628, 11.199], [10.324, 1.886, 10.034], [1.55, 0.835, 14.683], [3.229, 7.18, 5.438], [1.272, 0.677, 5.177], [0.239, 9.156, 12.417], [7.247, 1.501, 13.934], [6.092, 8.786, 9.2], [8.687, 5.517, 20.322], [4.613, 5.714, 17.034], [4.045, 2.974, 14.769], [10.09, 5.358, 23.862], [2.033, 5.364, 23.902], [7.601, 3.616, 22.094], [2.298, 3.702, 19.365], [0.885, 0.109, 23.482], [1.422, 6.767, 14.747], [10.128, 3.608, 21.905], [2.034, 8.858, 23.902], [6.102, 5.863, 19.609], [4.835, 5.37, 23.843], [2.305, 10.473, 19.568], [3.466, 8.863, 22.367], [5.882, 3.896, 20.03], [4.315, 7.118, 19.58], [8.458, 9.013, 20.246], [4.836, 1.869, 23.845], [2.824, 3.426, 17.501], [10.127, 7.11, 21.906], [4.876, 7.115, 21.885], [2.876, 1.888, 20.189], [6.393, 1.828, 20.094], [8.718, 5.366, 22.39], [8.415, 2.395, 16.636], [8.718, 1.866, 22.389], [0.886, 7.111, 23.484], [7.603, 7.118, 22.094], [6.126, 0.118, 23.477], [4.835, 8.867, 23.841], [6.721, 10.32, 20.069], [0.887, 3.61, 23.484], [2.347, 0.11, 22.084], [4.875, 3.613, 21.889], [3.516, 8.931, 20.296], [9.801, 9.18, 16.789], [3.793, 5.036, 20.193], [6.128, 3.617, 23.477], [0.833, 9.057, 19.946], [6.093, 8.408, 19.904], [7.275, 5.368, 23.906], [0.885, 5.004, 20.153], [2.35, 3.613, 22.087], [10.09, 8.866, 23.861], [9.235, 7.327, 16.586], [5.99, 2.051, 16.295], [2.037, 1.859, 23.901], [5.631, 0.188, 18.306], [6.128, 7.118, 23.474], [6.457, 4.542, 15.658], [9.043, 1.91, 20.408], [7.662, 7.127, 19.491], [9.584, 3.657, 19.79], [2.408, 6.922, 18.976], [3.467, 1.862, 22.37], [7.278, 1.869, 23.912], [7.599, 0.119, 22.095], [4.549, 3.761, 16.516], [7.275, 8.869, 23.907], [3.466, 5.365, 22.369], [9.811, 9.765, 18.688], [2.347, 7.113, 22.082], [8.717, 8.868, 22.388], [7.689, 3.609, 18.819], [8.044, 0.384, 18.501], [9.087, 4.061, 14.472], [4.874, 0.116, 21.888], [10.095, 1.86, 23.858], [10.126, 0.106, 21.902], [0.748, 6.982, 19.93], [5.47, 7.206, 16.138], [2.253, 2.945, 13.437], [8.871, 0.022, 11.303], [7.568, 3.184, 15.085], [3.159, 10.35, 17.745], [9.682, 7.391, 18.668], [10.294, 5.66, 16.565], [9.208, 6.805, 14.549], [5.027, 0.885, 14.609], [8.196, 8.647, 13.039], [7.369, 7.233, 17.364], [1.196, 3.74, 15.22], [5.193, 5.351, 13.233], [0.221, 5.188, 14.76], [1.558, 10.428, 13.141], [6.985, 1.972, 17.98], [0.728, 0.578, 18.46], [4.663, 8.155, 17.829], [5.253, 3.137, 18.362], [0.496, 3.148, 18.574], [8.028, 6.132, 12.19], [4.068, 6.941, 14.68], [1.036, 2.038, 16.709]]}, "structure_after_r2SCAN": {"cell_angstrom": [10.5, 10.5, 29.0], "elements": "Si O O O O O Si O O O O O Si Si O Si O O O Si O O O Si O Si Si Si O O Si Si O Si Si Si O O O Si Si O Si O O Si O O O O O Si O Si O O O O Si O Si O Si O O O O O O O O O O O O O O O Hf Hf O O O O O Hf Hf Hf Hf O O O O O O O Hf O Hf Hf O Hf O Hf Hf O O O O O Hf O O O O O O Hf O O O Hf O O Hf Hf O Hf O O Hf O Hf Hf O Hf O O O O O O Hf Hf Ca O Ta O O O O Ca O O O Ca Ta Ta Ta O O O O O O Ca", "tags": "1101111100111111100001001000011101100010000010000010101010100010111001111112221212212121112122112122222122211121121221121211111222122122111222111111111111111111111111", "positions_angstrom": [[9.623, 1.366, 11.441], [3.512, 4.112, 12.012], [5.498, 1.942, 7.658], [5.244, 9.176, 15.86], [8.342, 2.349, 11.639], [3.736, 7.557, 9.903], [2.479, 6.71, 9.302], [6.697, 6.738, 14.308], [8.62, 5.064, 6.558], [3.021, 6.167, 7.864], [3.145, 0.684, 12.227], [6.591, 3.599, 13.144], [5.126, 8.201, 10.379], [6.965, 2.195, 12.492], [1.044, 4.705, 12.73], [8.072, 6.92, 13.526], [6.123, 7.059, 11.034], [2.45, 4.68, 5.655], [6.457, 4.384, 7.887], [3.416, 8.642, 6.119], [3.221, 0.674, 7.298], [7.966, 5.904, 9.27], [1.993, 8.897, 6.915], [6.089, 3.212, 6.835], [2.674, 8.766, 13.732], [8.752, 9.887, 7.18], [2.376, 6.126, 6.349], [6.188, 8.374, 7.67], [5.011, 3.895, 5.832], [3.957, 1.324, 9.747], [2.327, 5.179, 11.848], [4.407, 0.655, 11.168], [9.232, 0.253, 5.88], [7.771, 6.708, 10.675], [2.788, 7.154, 13.975], [0.744, 7.982, 7.441], [3.233, 3.182, 7.65], [9.786, 8.64, 7.352], [1.161, 7.621, 8.978], [7.53, 5.58, 7.674], [8.826, 3.444, 6.459], [0.48, 1.343, 7.498], [0.002, 1.269, 5.938], [3.533, 9.895, 5.088], [2.015, 5.531, 10.283], [3.462, 3.5, 6.051], [7.404, 2.807, 5.988], [4.726, 8.61, 7.052], [8.807, 0.345, 8.499], [3.287, 2.171, 5.144], [8.792, 7.974, 10.594], [3.953, 1.818, 8.199], [0.378, 1.234, 12.447], [2.821, 0.724, 5.691], [2.963, 6.575, 12.445], [9.991, 2.781, 5.531], [5.692, 1.44, 11.765], [9.069, 2.975, 8.001], [9.22, 8.958, 11.837], [6.768, 6.92, 7.252], [9.789, 1.638, 8.558], [0.836, 6.633, 6.511], [4.762, 9.396, 17.392], [7.237, 9.408, 7.006], [4.796, 9.564, 11.187], [10.318, 1.829, 10.043], [1.592, 0.551, 14.656], [3.229, 7.18, 5.438], [1.272, 0.677, 5.177], [0.271, 8.987, 12.333], [7.285, 1.362, 13.873], [6.109, 8.71, 9.212], [8.801, 5.146, 20.302], [4.615, 5.383, 17.049], [4.084, 2.579, 14.806], [10.219, 4.982, 23.837], [2.162, 4.988, 23.876], [7.73, 3.24, 22.068], [2.413, 3.339, 19.385], [1.014, -0.267, 23.457], [1.51, 6.51, 14.677], [10.256, 3.232, 21.88], [2.163, 8.482, 23.876], [6.229, 5.495, 19.538], [4.964, 4.994, 23.818], [2.443, 10.104, 19.551], [3.594, 8.487, 22.342], [6.002, 3.53, 20.011], [4.441, 6.746, 19.53], [8.595, 8.667, 20.22], [4.965, 1.494, 23.82], [2.934, 3.06, 17.513], [10.256, 6.734, 21.88], [5.005, 6.739, 21.859], [3.016, 1.518, 20.171], [6.509, 1.472, 20.076], [8.847, 4.99, 22.364], [8.508, 2.131, 16.598], [8.847, 1.49, 22.364], [1.014, 6.735, 23.458], [7.732, 6.742, 22.068], [6.255, -0.258, 23.452], [4.964, 8.491, 23.816], [6.858, 9.966, 20.038], [1.016, 3.234, 23.459], [2.476, -0.266, 22.058], [5.004, 3.237, 21.863], [3.647, 8.556, 20.266], [9.934, 8.867, 16.806], [3.922, 4.655, 20.171], [6.257, 3.241, 23.451], [0.965, 8.696, 19.915], [6.228, 8.055, 19.886], [7.404, 4.992, 23.881], [1.007, 4.647, 20.155], [2.479, 3.237, 22.061], [10.219, 8.49, 23.836], [9.354, 7.031, 16.59], [6.104, 1.763, 16.256], [2.166, 1.483, 23.876], [5.768, -0.155, 18.263], [6.257, 6.742, 23.448], [6.545, 4.324, 15.749], [9.178, 1.518, 20.371], [7.784, 6.762, 19.47], [9.7, 3.283, 19.778], [2.531, 6.553, 18.961], [3.596, 1.487, 22.344], [7.407, 1.493, 23.886], [7.728, -0.257, 22.07], [4.626, 3.429, 16.51], [7.404, 8.493, 23.882], [3.595, 4.989, 22.344], [9.948, 9.459, 18.698], [2.476, 6.737, 22.057], [8.846, 8.493, 22.362], [7.81, 3.242, 18.817], [8.166, 0.049, 18.454], [9.137, 3.846, 14.434], [5.003, -0.26, 21.863], [10.224, 1.484, 23.832], [10.255, -0.27, 21.877], [0.874, 6.622, 19.912], [5.586, 6.798, 16.139], [2.382, 2.715, 13.396], [8.863, -0.063, 11.341], [7.628, 2.976, 15.1], [3.296, 9.973, 17.728], [9.794, 7.016, 18.652], [10.427, 5.375, 16.507], [9.295, 6.584, 14.519], [5.16, 0.558, 14.606], [8.256, 8.478, 13.053], [7.482, 6.892, 17.335], [1.259, 3.45, 15.158], [5.257, 5.371, 12.929], [0.307, 4.914, 14.707], [1.606, 10.216, 13.089], [7.103, 1.632, 17.949], [0.876, 0.25, 18.458], [4.818, 7.802, 17.798], [5.377, 2.787, 18.336], [0.616, 2.796, 18.57], [8.092, 6.009, 12.124], [4.162, 6.698, 14.668], [1.181, 1.732, 16.691]]}, "run_times": ["melt and quench of 2 cells with the learned potential PET-MAD, 64 runs (166 atoms): 2,098 to 5,606 s each on 4 vCPUs (AMD EPYC, Intel Xeon).", "r²SCAN relaxation, 128 runs (166 atoms): 123 to 838 s each on 16 vCPUs (AMD EPYC, Intel Xeon).", "HSE06 single point, 4 runs (166 atoms): 647 to 908 s each on 16 vCPUs (AMD EPYC, Intel Xeon)."]}